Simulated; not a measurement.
{"formula": "Ba2Ag4GeBi3", "space_group": "P-4m2", "property": "orbital make-up of the electronic states", "method": {"name": "r²SCAN+rVV10, with Löwdin's projections of the states", "program": "our DFT code", "known_error": "In our tests on 61 crystals, our DFT code and VASP agreed within 0.05 eV on a centre and 1 point on a share nine times in ten, but another choice of orbitals often changes a share by 10 to 60% of itself, and typically moves a centre by 0.1 eV, or by 0.3 for an early metal's d and 0.7 for a metal's p."}, "notes": ["Our DFT code projects the states on free atoms' orbitals, made orthogonal by Löwdin's method, and our own script averages over energy, so counts and shares are approximate.", "A shell's centre is the mean energy of the middle 80% of its filled states, over all its element's atoms, and its marks are the means around their 10% and 90% points. Its count includes its share of the bonds, so a formally empty shell has one too.", "Energies are from the Fermi level, and states are counted down to −12 eV, or −17 for Ba 5p, Ge 4s, Ge 4p, Bi 6s and Bi 6p. A shell may have gaps between its marks, so its centre is a mean and needn't be a level. Weight in a distant band can pull a mark far out, and the centre too.", "Densities of states are of both spins, and are converged to about 5%, except beside narrow peaks and in dips. Those at the Fermi level are averaged over about 0.1 eV, so beside a steep edge they take in its tail.", "The rest of the states lies in shells that aren't named, such as most elements' outer s, or in no orbital, as between the atoms. Most metals' empty p shells aren't projected on, so their neighbours' counts and shares take in part of that weight.", "The empty d shell of Ba is projected on for the shares, and not for the counts.", "The d shell of Ba is wide enough to take in part of the neighbours' states, so its weight at the Fermi level can be too high.", "These states are calculated without spin–orbit coupling, which would split Ba 5p and Bi 6p."], "values": {"filled_shells": {"Ba 5p": {"electrons_per_atom": 6.0, "centre_eV": -13.84, "lower_mark_eV": -14.0, "upper_mark_eV": -13.4}, "Ag 4d": {"electrons_per_atom": 9.8, "centre_eV": -4.9, "lower_mark_eV": -5.5, "upper_mark_eV": -3.9}, "Ge 4s": {"electrons_per_atom": 1.8, "centre_eV": -7.94, "lower_mark_eV": -9.1, "upper_mark_eV": -2.6}, "Ge 4p": {"electrons_per_atom": 3.1, "centre_eV": -2.33, "lower_mark_eV": -6.1, "upper_mark_eV": -0.4}, "Bi 6s": {"electrons_per_atom": 1.8, "centre_eV": -11.06, "lower_mark_eV": -11.8, "upper_mark_eV": -6.6}, "Bi 6p": {"electrons_per_atom": 4.1, "centre_eV": -2.48, "lower_mark_eV": -5.4, "upper_mark_eV": -0.6}}, "states_at_the_fermi_level_per_eV_per_atom": 0.37, "mean_states_per_eV_per_atom_in_ranges_from_the_fermi_level": {"−1.5 to 0 eV": 0.52, "−0.3 to 0 eV": 0.36, "0 to 0.3 eV": 0.36, "0 to 1.5 eV": 0.2}, "shares_at_the_fermi_level_percent": {"Bi 6p": 47, "Ge 4p": 19, "Ba 5d": 16, "Ag 4d": 10, "Bi 6s": 2, "Ge 4s": 1, "the rest": 6}, "states_at_the_fermi_level_per_eV_per_atom_of_its_element": {"Ba 5d": 0.29, "Ag 4d": 0.094, "Ge 4s": 0.03, "Ge 4p": 0.71, "Bi 6s": 0.02, "Bi 6p": 0.58}}, "structure": {"cell": {"a": 4.832, "c": 11.707}, "sites": [["Ba", "2g", 0, 0.5, 0.2499], ["Ag", "1a", 0, 0, 0], ["Ag", "1b", 0.5, 0.5, 0], ["Ag", "2g", 0, 0.5, 0.6231], ["Ge", "1c", 0.5, 0.5, 0.5], ["Bi", "1d", 0, 0, 0.5], ["Bi", "2g", 0, 0.5, 0.8637]], "relaxed_in": "r²SCAN+rVV10", "starting_structure": "a calculated one from the Alexandria database"}, "ground_state": {"method": "r²SCAN+rVV10", "program": "our DFT code", "energy_above_hull_meV_per_atom": 72, "magnetic_order": "none"}, "notes_on_the_results": {"notes": ["Within 1.5 eV of the Fermi level the density of states, per eV and atom and averaged over about 0.1 eV, is highest (0.70) at −1.35 eV. It stays above half of that from −2.48 to −0.08 eV, which reaches beyond those 1.5 eV. Within 1.5 eV of the Fermi level it is lowest (0.11) at +0.85 eV."]}, "run_times": {"this_property": ["Our DFT code, r²SCAN+rVV10 single point with density of states, 2 runs (10 atoms, 192 k-points, 1,176-point k-mesh for the density of states): 33 to 47 s each on 16 vCPUs (AMD EPYC).", "Of these, the runs added for the analysis of the shells (methods run: r²SCAN+rVV10) used 8.8 vCPU-minutes.", "Of these, the runs added for the analysis of the Fermi level (methods run: r²SCAN+rVV10) used 13 vCPU-minutes.", "A calculation may also rest on runs that weren't added for it."]}}